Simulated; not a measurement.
{"material": "amorphous Zr₀.₉Y₀.₁O₁.₉₅ on AlGaAs₂", "family": "amorphous insulators on silicon, germanium and other cubic channels", "design": {"channel": "AlGaAs2", "host": "Zr", "guest": "Y", "share": 0.1, "nitrogen": 0}, "what": "one periodic stack of amorphous Zr₀.₉Y₀.₁O₁.₉₅ and AlGaAs₂(001), with two interfaces", "formula": "Al24Ga24Y4Zr38As40O94", "method": "A stack is periodic, with two abrupt interfaces on AlGaAs₂(001), and has no native oxide, interlayer, hydrogen or fixed charge. Both of the channel's faces end in Al and Ga. The insulator has just enough extra anions to take the electrons of the faces' cut bonds. The channel is an unstrained, ordered cell of eight atoms, and not a random alloy. The insulator was melted and quenched between the faces by the learned potential PET-MAD, with every mass set to 25 u, under restraints that keep the channel whole, its back bonds free of anions, the anions apart and the film unpolarised. Then r²SCAN relaxed it for up to about eight steps at one k-point, with the channel's inner planes held, and lined up the two sides by the potentials at their atoms. The insulator's edges are medians over 6 cells of the glass alone, which PET-MAD quenched and r²SCAN relaxed. They are from PBE0 with 1/ε∞ of exact exchange, in one snapshot of PET-MAD's zero-point and 300 K vibrations. The channel's edges are HSE06's at r²SCAN's lattice, with the valence edge raised as spin–orbit coupling raises r²SCAN's. The code is our DFT code, but for the channel's lattice and spin–orbit shift and the glass's ε∞, which are VASP's.", "check_against_measurements": {"summary": "This method failed its check, against internal photoemission from one group on 12 channels and photoemission from seven groups on silicon. Between channels, a change in the insulator's conduction edge over the channel's valence edge was 0.68 eV off (root mean square), where 0.5 was allowed and predicting no change gives 0.70. A change of insulator was 0.69 eV off for electrons, against 0.64, and 0.87 for holes, against 0.92. Without silica, both were about twice as far off as predicting no change. Against internal photoemission, the conduction edges of insulators other than silica lay 0.5 eV too low on silicon, on average, and 0.5 eV too high on germanium. Barriers for holes were 0.7 eV too high on average, and Al₂O₃'s and HfO₂'s on silicon 0.9 to 2.3 eV too high. Nine of the alloy channels weren't compared, SiGe among them. The channel's gap, which the barrier for electrons subtracts, is unchecked, as are the density, the permittivity and the bonds.", "properties": {}}, "caveats": ["The potential feels no long-range field, and it sets where the ions near the interface end up, and so the interface's dipole. Melting eight pairs again in r²SCAN moved their mean barriers by up to 0.7 eV, and the standard errors leave that out.", "A stack has a gap if r²SCAN gives it over 0.3 eV at its one k-point. The others are averaged in, and the mean is unsound if they are the majority.", "By our own rule, a cell is partly crystallised if its cations' strongest Bragg peak is over half a perfect crystal's. Glassy ones have 0.15 to 0.4 of it, and some lie between.", "The hybrid's gaps of these glasses can miss those of real films by about 2 eV either way. Silica's is 9.9 eV against a measured 8.9 (Afanas'ev and Stesmans, 2000)."], "this_stack": {"electron_barrier_ev": 0.939, "hole_barrier_ev": 2.811, "r2scan_gap_at_one_k_point_ev": 2.091}, "mean_of_all_stacks": {"electron_barrier_ev": 0.796, "hole_barrier_ev": 2.954, "percent_with_a_gap": 100.0}, "partly_crystallised": false, "strongest_bragg_peak_of_the_cations": 0.329, "mean_atom_of_the_channel_faces": {"bonds_to_insulator_anions": 2.062, "bonds_to_insulator_cations": 0.125, "bonds_along_the_face": 0.0, "share_with_under_four_bonds": 0.0}, "largest_force_left_ev_angstrom": 0.127, "quench_ps": 14.1, "structure_from_learned_potential": {"lattice_angstrom": [[11.347, 0.0, 0.0], [0.0, 11.347, 0.0], [0.0, 0.0, 30.726]], "sites_fractional": [["Al", 0.9752, 0.9841, 0.4552], ["Ga", 0.2719, 0.2944, 0.4719], ["Al", 0.0291, 0.521, 0.4746], ["Ga", 0.2226, 0.7475, 0.4617], ["Al", 0.5103, 0.0354, 0.4585], ["Ga", 0.7224, 0.2263, 0.4536], ["Al", 0.4871, 0.4866, 0.4663], ["Ga", 0.7685, 0.7868, 0.4587], ["As", 0.1282, 0.3871, 0.4216], ["As", 0.3626, 0.1407, 0.418], ["As", 0.1183, 0.8755, 0.4117], ["As", 0.3751, 0.631, 0.4215], ["As", 0.6139, 0.3786, 0.4141], ["As", 0.8727, 0.127, 0.411], ["As", 0.6187, 0.8861, 0.4143], ["As", 0.8803, 0.625, 0.4225], ["Al", 0.0051, 0.2564, 0.371], ["Ga", 0.2507, 0.0035, 0.3697], ["Al", 0.995, 0.7429, 0.3694], ["Ga", 0.2524, 0.5044, 0.3716], ["Al", 0.495, 0.2509, 0.3688], ["Ga", 0.7481, 0.9999, 0.3672], ["Al", 0.4999, 0.7509, 0.3711], ["Ga", 0.7526, 0.5028, 0.3724], ["As", 0.1246, 0.125, 0.3231], ["As", 0.3754, 0.375, 0.3231], ["As", 0.1246, 0.625, 0.3231], ["As", 0.3754, 0.875, 0.3231], ["As", 0.6246, 0.125, 0.3231], ["As", 0.8754, 0.375, 0.3231], ["As", 0.6246, 0.625, 0.3231], ["As", 0.8754, 0.875, 0.3231], ["Al", 0.0, 0.0, 0.277], ["Ga", 0.25, 0.25, 0.277], ["Al", 0.0, 0.5, 0.277], ["Ga", 0.25, 0.75, 0.277], ["Al", 0.5, 0.0, 0.277], ["Ga", 0.75, 0.25, 0.277], ["Al", 0.5, 0.5, 0.277], ["Ga", 0.75, 0.75, 0.277], ["As", 0.1246, 0.375, 0.2308], ["As", 0.3754, 0.125, 0.2308], ["As", 0.1246, 0.875, 0.2308], ["As", 0.3754, 0.625, 0.2308], ["As", 0.6246, 0.375, 0.2308], ["As", 0.8754, 0.125, 0.2308], ["As", 0.6246, 0.875, 0.2308], ["As", 0.8754, 0.625, 0.2308], ["Al", 0.0, 0.25, 0.1847], ["Ga", 0.25, 0.0, 0.1847], ["Al", 0.0, 0.75, 0.1847], ["Ga", 0.25, 0.5, 0.1847], ["Al", 0.5, 0.25, 0.1847], ["Ga", 0.75, 0.0, 0.1847], ["Al", 0.5, 0.75, 0.1847], ["Ga", 0.75, 0.5, 0.1847], ["As", 0.1246, 0.125, 0.1385], ["As", 0.3754, 0.375, 0.1385], ["As", 0.1246, 0.625, 0.1385], ["As", 0.3754, 0.875, 0.1385], ["As", 0.6246, 0.125, 0.1385], ["As", 0.8754, 0.375, 0.1385], ["As", 0.6246, 0.625, 0.1385], ["As", 0.8754, 0.875, 0.1385], ["Al", 0.9935, 0.0033, 0.092], ["Ga", 0.2475, 0.2529, 0.0914], ["Al", 0.9973, 0.4997, 0.092], ["Ga", 0.2549, 0.7507, 0.0914], ["Al", 0.4952, 0.9996, 0.0911], ["Ga", 0.747, 0.2517, 0.0911], ["Al", 0.4969, 0.4993, 0.0907], ["Ga", 0.7493, 0.7539, 0.0917], ["As", 0.1154, 0.3714, 0.043], ["As", 0.3663, 0.1224, 0.0457], ["As", 0.1251, 0.8754, 0.0488], ["As", 0.3819, 0.6278, 0.0408], ["As", 0.6111, 0.37, 0.0426], ["As", 0.88, 0.1372, 0.046], ["As", 0.6204, 0.8759, 0.0423], ["As", 0.881, 0.6339, 0.0466], ["Al", 0.044, 0.2391, 0.9821], ["Ga", 0.2315, 0.0061, 0.9989], ["Al", 0.0185, 0.7517, 0.9982], ["Ga", 0.2077, 0.5337, 0.004], ["Al", 0.4794, 0.2341, 0.9928], ["Ga", 0.7245, 0.0374, 0.0051], ["Al", 0.5493, 0.7204, 0.9925], ["Ga", 0.7462, 0.5074, 0.0075], ["O", 0.0776, 0.3358, 0.9357], ["Zr", 0.3933, 0.5084, 0.6425], ["O", 0.6504, 0.8716, 0.7964], ["O", 0.5143, 0.8447, 0.574], ["O", 0.876, 0.1668, 0.5656], ["O", 0.3968, 0.2004, 0.6534], ["Zr", 0.2358, 0.3579, 0.7185], ["Zr", 0.4137, 0.1141, 0.7193], ["O", 0.9271, 0.1964, 0.6799], ["O", 0.6655, 0.6287, 0.9732], ["O", 0.9589, 0.7269, 0.6588], ["O", 0.1181, 0.816, 0.7077], ["O", 0.8767, 0.9696, 0.6237], ["O", 0.7232, 0.452, 0.5755], ["Zr", 0.056, 0.367, 0.8037], ["O", 0.5212, 0.5728, 0.5992], ["Zr", 0.8559, 0.3484, 0.55], ["O", 0.9719, 0.6578, 0.748], ["O", 0.6001, 0.1417, 0.9768], ["O", 0.2253, 0.175, 0.7109], ["O", 0.7896, 0.316, 0.4948], ["Zr", 0.9549, 0.0144, 0.9387], ["Zr", 0.1475, 0.3883, 0.5733], ["O", 0.348, 0.9777, 0.6745], ["O", 0.0221, 0.0194, 0.8801], ["O", 0.4119, 0.0093, 0.7691], ["O", 0.2196, 0.4375, 0.775], ["O", 0.4793, 0.7541, 0.7572], ["O", 0.956, 0.9907, 0.7376], ["O", 0.4362, 0.013, 0.5085], ["O", 0.5407, 0.2358, 0.8883], ["O", 0.7337, 0.4082, 0.8747], ["O", 0.4528, 0.7711, 0.8433], ["O", 0.6867, 0.3998, 0.72], ["Zr", 0.2528, 0.326, 0.9101], ["O", 0.501, 0.5194, 0.804], ["Zr", 0.7046, 0.8943, 0.6227], ["O", 0.6252, 0.3126, 0.8031], ["O", 0.1703, 0.941, 0.79], ["O", 0.9121, 0.1976, 0.9539], ["Zr", 0.5721, 0.0551, 0.5487], ["O", 0.7418, 0.3014, 0.6483], ["Zr", 0.1322, 0.7298, 0.5552], ["O", 0.7787, 0.1855, 0.8851], ["Zr", 0.5169, 0.7032, 0.6988], ["O", 0.5513, 0.8433, 0.6607], ["O", 0.2059, 0.2565, 0.5259], ["O", 0.3705, 0.6897, 0.6576], ["Zr", 0.8881, 0.6324, 0.8168], ["O", 0.7404, 0.655, 0.7667], ["O", 0.0842, 0.0481, 0.6676], ["O", 0.7282, 0.9608, 0.5566], ["O", 0.885, 0.249, 0.7628], ["O", 0.0643, 0.6708, 0.8309], ["Zr", 0.5399, 0.4073, 0.7531], ["O", 0.6675, 0.6262, 0.6789], ["O", 0.1048, 0.0947, 0.974], ["Zr", 0.7374, 0.5663, 0.91], ["Zr", 0.0466, 0.1448, 0.7299], ["Zr", 0.3973, 0.8765, 0.9045], ["O", 0.5444, 0.5375, 0.5161], ["O", 0.2587, 0.4947, 0.9471], ["Zr", 0.5784, 0.2067, 0.6437], ["O", 0.7733, 0.0036, 0.9472], ["O", 0.0396, 0.0367, 0.5024], ["Zr", 0.9888, 0.1711, 0.6178], ["Zr", 0.7894, 0.2387, 0.8189], ["O", 0.059, 0.3401, 0.7269], ["Zr", 0.5008, 0.4043, 0.5588], ["Zr", 0.8527, 0.3408, 0.7063], ["Zr", 0.39, 0.8659, 0.6239], ["O", 0.2191, 0.7947, 0.6092], ["O", 0.1388, 0.5697, 0.5888], ["Y", 0.2927, 0.5634, 0.8207], ["O", 0.5811, 0.1419, 0.7037], ["Zr", 0.0853, 0.7872, 0.7744], ["O", 0.1477, 0.4452, 0.8572], ["Zr", 0.2466, 0.1017, 0.6387], ["Zr", 0.8864, 0.3256, 0.9105], ["Zr", 0.9141, 0.975, 0.5488], ["Zr", 0.7993, 0.9268, 0.7717], ["Zr", 0.352, 0.8666, 0.7978], ["O", 0.628, 0.1146, 0.4841], ["O", 0.4054, 0.2958, 0.7409], ["O", 0.0035, 0.4368, 0.5223], ["O", 0.8676, 0.9022, 0.4829], ["Zr", 0.1553, 0.0616, 0.8417], ["O", 0.1008, 0.6372, 0.9755], ["O", 0.0915, 0.0545, 0.5837], ["O", 0.9157, 0.4688, 0.7947], ["O", 0.333, 0.0158, 0.5897], ["O", 0.5409, 0.9673, 0.8984], ["O", 0.7994, 0.8505, 0.7024], ["Y", 0.1462, 0.6689, 0.6609], ["O", 0.2387, 0.1912, 0.8714], ["O", 0.2533, 0.7215, 0.7807], ["O", 0.9758, 0.8502, 0.9581], ["O", 0.1227, 0.6367, 0.4923], ["O", 0.4061, 0.3743, 0.4937], ["O", 0.8125, 0.4469, 0.9553], ["O", 0.3067, 0.9414, 0.9523], ["O", 0.725, 0.7342, 0.5997], ["O", 0.2979, 0.9472, 0.8562], ["O", 0.5609, 0.5348, 0.9009], ["O", 0.2315, 0.4834, 0.6715], ["Zr", 0.3946, 0.5807, 0.9211], ["O", 0.911, 0.824, 0.8024], ["O", 0.1653, 0.2553, 0.6206], ["Zr", 0.6948, 0.4772, 0.6397], ["O", 0.9096, 0.5636, 0.8862], ["Zr", 0.5539, 0.3872, 0.8599], ["O", 0.9506, 0.2913, 0.8505], ["O", 0.6839, 0.731, 0.5032], ["O", 0.2805, 0.667, 0.8861], ["O", 0.7281, 0.67, 0.8546], ["O", 0.9879, 0.8178, 0.5592], ["Zr", 0.8364, 0.6625, 0.7063], ["Y", 0.0942, 0.5939, 0.9008], ["Y", 0.2235, 0.0385, 0.5294], ["O", 0.4648, 0.7369, 0.9447], ["O", 0.2329, 0.8337, 0.5143], ["O", 0.337, 0.4217, 0.5849], ["O", 0.4635, 0.5196, 0.7052], ["O", 0.5954, 0.0445, 0.6164], ["O", 0.5326, 0.3856, 0.6344], ["O", 0.8601, 0.4994, 0.674], ["O", 0.5543, 0.2306, 0.5666], ["Zr", 0.6037, 0.6951, 0.5555], ["O", 0.1036, 0.1827, 0.7933], ["O", 0.9838, 0.3489, 0.5993], ["Zr", 0.6007, 0.7135, 0.809], ["Zr", 0.6381, 0.1033, 0.9131], ["Zr", 0.9726, 0.9006, 0.6781], ["O", 0.3754, 0.4361, 0.8751], ["O", 0.7767, 0.0742, 0.8043], ["O", 0.3739, 0.2831, 0.9558]]}, "structure_after_r2scan": {"lattice_angstrom": [[11.347, 0.0, 0.0], [0.0, 11.347, 0.0], [0.0, 0.0, 30.726]], "sites_fractional": [["Al", 0.9856, 0.9809, 0.4559], ["Ga", 0.2811, 0.2901, 0.473], ["Al", 0.035, 0.5167, 0.4741], ["Ga", 0.2286, 0.7414, 0.4611], ["Al", 0.5146, 0.0281, 0.4588], ["Ga", 0.7233, 0.2166, 0.4558], ["Al", 0.4958, 0.4816, 0.4669], ["Ga", 0.7746, 0.7835, 0.4577], ["As", 0.1349, 0.3827, 0.4221], ["As", 0.3667, 0.137, 0.4188], ["As", 0.1245, 0.8712, 0.4118], ["As", 0.3808, 0.6265, 0.422], ["As", 0.6207, 0.3731, 0.415], ["As", 0.8775, 0.1248, 0.4129], ["As", 0.6234, 0.8823, 0.4143], ["As", 0.8846, 0.6216, 0.4223], ["Al", 0.0061, 0.2561, 0.3713], ["Ga", 0.2519, 0.0034, 0.3694], ["Al", 0.996, 0.7428, 0.3693], ["Ga", 0.2539, 0.5035, 0.3715], ["Al", 0.4967, 0.2514, 0.369], ["Ga", 0.7507, 0.0013, 0.3675], ["Al", 0.501, 0.7505, 0.3707], ["Ga", 0.7539, 0.5017, 0.372], ["As", 0.1246, 0.125, 0.3231], ["As", 0.3754, 0.375, 0.3231], ["As", 0.1246, 0.625, 0.3231], ["As", 0.3754, 0.875, 0.3231], ["As", 0.6246, 0.125, 0.3231], ["As", 0.8754, 0.375, 0.3231], ["As", 0.6246, 0.625, 0.3231], ["As", 0.8754, 0.875, 0.3231], ["Al", 0.0, 0.0, 0.277], ["Ga", 0.25, 0.25, 0.277], ["Al", 0.0, 0.5, 0.277], ["Ga", 0.25, 0.75, 0.277], ["Al", 0.5, 0.0, 0.277], ["Ga", 0.75, 0.25, 0.277], ["Al", 0.5, 0.5, 0.277], ["Ga", 0.75, 0.75, 0.277], ["As", 0.1246, 0.375, 0.2308], ["As", 0.3754, 0.125, 0.2308], ["As", 0.1246, 0.875, 0.2308], ["As", 0.3754, 0.625, 0.2308], ["As", 0.6246, 0.375, 0.2308], ["As", 0.8754, 0.125, 0.2308], ["As", 0.6246, 0.875, 0.2308], ["As", 0.8754, 0.625, 0.2308], ["Al", 0.0, 0.25, 0.1847], ["Ga", 0.25, 0.0, 0.1847], ["Al", 0.0, 0.75, 0.1847], ["Ga", 0.25, 0.5, 0.1847], ["Al", 0.5, 0.25, 0.1847], ["Ga", 0.75, 0.0, 0.1847], ["Al", 0.5, 0.75, 0.1847], ["Ga", 0.75, 0.5, 0.1847], ["As", 0.1246, 0.125, 0.1385], ["As", 0.3754, 0.375, 0.1385], ["As", 0.1246, 0.625, 0.1385], ["As", 0.3754, 0.875, 0.1385], ["As", 0.6246, 0.125, 0.1385], ["As", 0.8754, 0.375, 0.1385], ["As", 0.6246, 0.625, 0.1385], ["As", 0.8754, 0.875, 0.1385], ["Al", 0.9961, 0.0017, 0.0918], ["Ga", 0.2491, 0.2515, 0.0915], ["Al", 0.9998, 0.4977, 0.0914], ["Ga", 0.2567, 0.749, 0.0917], ["Al", 0.4974, 0.9969, 0.0909], ["Ga", 0.7489, 0.2504, 0.0912], ["Al", 0.4987, 0.4977, 0.0905], ["Ga", 0.7514, 0.7518, 0.0916], ["As", 0.1189, 0.369, 0.0423], ["As", 0.3684, 0.1204, 0.0461], ["As", 0.1274, 0.8724, 0.0486], ["As", 0.3845, 0.6271, 0.0413], ["As", 0.6142, 0.3678, 0.0422], ["As", 0.8844, 0.1384, 0.0456], ["As", 0.6236, 0.8724, 0.0419], ["As", 0.8841, 0.6326, 0.046], ["Al", 0.0467, 0.2368, 0.9812], ["Ga", 0.2346, 0.0038, 0.9993], ["Al", 0.0237, 0.7467, 0.9975], ["Ga", 0.2153, 0.5295, 0.003], ["Al", 0.4848, 0.2299, 0.9936], ["Ga", 0.7304, 0.0343, 0.006], ["Al", 0.5527, 0.7135, 0.993], ["Ga", 0.7524, 0.5025, 0.007], ["O", 0.0855, 0.3324, 0.935], ["Zr", 0.4128, 0.4981, 0.643], ["O", 0.6709, 0.8681, 0.8057], ["O", 0.526, 0.8341, 0.574], ["O", 0.8986, 0.1517, 0.5645], ["O", 0.4121, 0.1929, 0.6543], ["Zr", 0.2462, 0.3434, 0.7162], ["Zr", 0.4254, 0.1057, 0.7198], ["O", 0.9398, 0.178, 0.6804], ["O", 0.6682, 0.6212, 0.9728], ["O", 0.9788, 0.714, 0.6568], ["O", 0.1394, 0.8042, 0.7056], ["O", 0.8967, 0.9621, 0.6219], ["O", 0.741, 0.4427, 0.5762], ["Zr", 0.0632, 0.353, 0.8009], ["O", 0.5375, 0.5624, 0.5993], ["Zr", 0.872, 0.3385, 0.5493], ["O", 0.9885, 0.6535, 0.7458], ["O", 0.6065, 0.1378, 0.9784], ["O", 0.2386, 0.159, 0.7119], ["O", 0.7841, 0.3034, 0.4989], ["Zr", 0.9611, 0.0105, 0.9381], ["Zr", 0.1656, 0.3769, 0.576], ["O", 0.3625, 0.9691, 0.6745], ["O", 0.033, 0.0116, 0.8799], ["O", 0.4296, 0.9991, 0.7693], ["O", 0.2249, 0.4254, 0.7725], ["O", 0.5017, 0.748, 0.7584], ["O", 0.9752, 0.9658, 0.7366], ["O", 0.4397, 0.0016, 0.508], ["O", 0.5493, 0.235, 0.8921], ["O", 0.7413, 0.4012, 0.8767], ["O", 0.4685, 0.7667, 0.8447], ["O", 0.7103, 0.3919, 0.7232], ["Zr", 0.2623, 0.3177, 0.9096], ["O", 0.5169, 0.5003, 0.802], ["Zr", 0.7219, 0.8839, 0.6255], ["O", 0.6369, 0.2916, 0.8041], ["O", 0.1872, 0.932, 0.7888], ["O", 0.9166, 0.196, 0.9519], ["Zr", 0.573, 0.0392, 0.5511], ["O", 0.7568, 0.2903, 0.6494], ["Zr", 0.1443, 0.7208, 0.555], ["O", 0.786, 0.1712, 0.882], ["Zr", 0.5356, 0.6898, 0.7003], ["O", 0.5677, 0.83, 0.6618], ["O", 0.2163, 0.2566, 0.5278], ["O", 0.3882, 0.6791, 0.6589], ["Zr", 0.9093, 0.6241, 0.8155], ["O", 0.762, 0.6807, 0.7644], ["O", 0.101, 0.0351, 0.6673], ["O", 0.7351, 0.9522, 0.5578], ["O", 0.9049, 0.2382, 0.7628], ["O", 0.0847, 0.6523, 0.8289], ["Zr", 0.5572, 0.3869, 0.7528], ["O", 0.6863, 0.6146, 0.6788], ["O", 0.1068, 0.0914, 0.9743], ["Zr", 0.7482, 0.5603, 0.9096], ["Zr", 0.0596, 0.126, 0.73], ["Zr", 0.4043, 0.872, 0.9062], ["O", 0.5559, 0.5306, 0.5166], ["O", 0.2686, 0.49, 0.9462], ["Zr", 0.5926, 0.1968, 0.6438], ["O", 0.7802, 0.0005, 0.9485], ["O", 0.0521, 0.0256, 0.5041], ["Zr", 0.0058, 0.157, 0.6182], ["Zr", 0.8, 0.2102, 0.8163], ["O", 0.071, 0.3245, 0.7244], ["Zr", 0.5158, 0.3931, 0.5587], ["Zr", 0.872, 0.3285, 0.706], ["Zr", 0.4068, 0.8562, 0.6251], ["O", 0.2369, 0.786, 0.6085], ["O", 0.1552, 0.5599, 0.5884], ["Y", 0.2957, 0.5484, 0.8192], ["O", 0.5928, 0.1458, 0.7057], ["Zr", 0.1043, 0.7794, 0.7719], ["O", 0.1591, 0.4295, 0.856], ["Zr", 0.2631, 0.0938, 0.6375], ["Zr", 0.8948, 0.3226, 0.9078], ["Zr", 0.9161, 0.9643, 0.5472], ["Zr", 0.814, 0.8931, 0.7697], ["Zr", 0.3672, 0.8579, 0.7983], ["O", 0.6308, 0.1033, 0.4858], ["O", 0.4129, 0.2852, 0.7416], ["O", 0.0076, 0.4319, 0.5213], ["O", 0.8743, 0.8991, 0.4824], ["Zr", 0.1668, 0.051, 0.8418], ["O", 0.1066, 0.6323, 0.9745], ["O", 0.1301, 0.0571, 0.5867], ["O", 0.9306, 0.4638, 0.79], ["O", 0.3618, 0.0094, 0.5895], ["O", 0.5468, 0.9642, 0.9013], ["O", 0.8141, 0.8412, 0.6959], ["Y", 0.1682, 0.6573, 0.6597], ["O", 0.2482, 0.1793, 0.8725], ["O", 0.2709, 0.7121, 0.7798], ["O", 0.9806, 0.8474, 0.9582], ["O", 0.1288, 0.6319, 0.492], ["O", 0.4172, 0.3682, 0.4947], ["O", 0.8232, 0.4437, 0.9553], ["O", 0.3114, 0.9377, 0.9531], ["O", 0.7396, 0.7273, 0.6], ["O", 0.3083, 0.9367, 0.8562], ["O", 0.5721, 0.5367, 0.8963], ["O", 0.25, 0.4757, 0.6717], ["Zr", 0.4052, 0.5745, 0.9188], ["O", 0.9366, 0.8133, 0.8042], ["O", 0.1824, 0.2544, 0.6271], ["Zr", 0.7126, 0.4653, 0.6396], ["O", 0.9236, 0.5461, 0.8852], ["Zr", 0.5659, 0.3797, 0.8592], ["O", 0.955, 0.2824, 0.8479], ["O", 0.6959, 0.7264, 0.5036], ["O", 0.29, 0.6574, 0.884], ["O", 0.7502, 0.6582, 0.8528], ["O", 0.0035, 0.8141, 0.5598], ["Zr", 0.8565, 0.652, 0.7028], ["Y", 0.1066, 0.5783, 0.9009], ["Y", 0.2402, 0.0243, 0.5292], ["O", 0.4681, 0.7299, 0.9452], ["O", 0.2445, 0.8243, 0.5145], ["O", 0.3548, 0.4104, 0.5861], ["O", 0.4856, 0.5066, 0.705], ["O", 0.6099, 0.0318, 0.6193], ["O", 0.5504, 0.3754, 0.634], ["O", 0.8786, 0.4877, 0.6731], ["O", 0.5621, 0.2165, 0.5684], ["Zr", 0.6177, 0.686, 0.5555], ["O", 0.1152, 0.1697, 0.7928], ["O", 0.9995, 0.3333, 0.5992], ["Zr", 0.6163, 0.7112, 0.8118], ["Zr", 0.6454, 0.0997, 0.9146], ["Zr", 0.9928, 0.8884, 0.6756], ["O", 0.3866, 0.4269, 0.8746], ["O", 0.8007, 0.0515, 0.7963], ["O", 0.3771, 0.2752, 0.9567]]}, "definitions": "The barrier for holes is the channel's valence edge less the insulator's, and that for electrons is the insulator's conduction edge less the channel's. By our own rule, the glass's valence edge passes over one filled level for every 20 anions, which in oxides usually puts it 0.2 to 0.7 eV under the highest, and with nitrogen can put it further. Its conduction edge passes over up to as many empty levels that are spread over fewer than ten atoms.", "run_times": ["r²SCAN and HSE06 on the channel's crystal in our DFT code (8 atoms): 41 s on 16 vCPUs (AMD EPYC).", "melt, quench and vibrations of the glass with PET-MAD, 6 runs (103 atoms): 875 to 2,463 s each on 4 vCPUs (AMD EPYC, Intel Xeon).", "r²SCAN relaxation of the glass in our DFT code, 6 runs (103 atoms): 186 to 377 s each on 16 vCPUs (AMD EPYC).", "levels of the glass in our DFT code, once with HSE06 and twice with dielectric-dependent PBE0, 6 runs (103 atoms): 260 to 349 s each on 16 vCPUs (AMD EPYC, Intel Xeon).", "melt and quench of the insulator on the channel with PET-MAD, 10 runs (224 atoms): 934 to 1,354 s each on 16 vCPUs (AMD EPYC, Intel Xeon).", "r²SCAN relaxation of the stack in our DFT code, 10 runs (224 atoms): 198 to 638 s each on 16 vCPUs (AMD EPYC, Intel Xeon)."]}